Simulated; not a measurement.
{"formula": "GaSi3C3N", "space_group": "Pm", "property": "Seebeck coefficient against doping and temperature", "of": {"carriers": "electrons"}, "method": {"name": "Boltzmann equation at a constant relaxation time, on HSE06's bands with spin–orbit coupling, as our own script fitted them to its levels and r²SCAN's", "program": "The DFT code and BoltzTraP2 26.3.1", "known_error": "In our only tests with gaps over 1 eV in r²SCAN, on three oxides and TiCoSb, whose gaps reach 2.2 eV, it fell short of all 14 measured coefficients, typically by a third."}, "notes": ["BoltzTraP2 interpolated the bands from 479 k-points that symmetry leaves distinct, and misses further points near the edges by about 1 meV.", "Each mass is that of one parabolic band with as many electrons and the same conductivity or Seebeck coefficient.", "The values without an axis are for grains of all orientations side by side. In so low a symmetry the axes are the conductivity's principal ones, which are found anew at each doping and temperature.", "While one sign of carrier conducts, the coefficient depends on how the relaxation time changes with energy, and not on its length. The second set of values has scattering in proportion to the density of states, which in doped crystals missed measurements by more, nearly always falling short, and sometimes had the wrong sign.", "Doping only moves the Fermi level in the static crystal's bands, which is crude at 10²¹ per cm³. Phonon drag and polarons are left out, and whether the crystal can be so doped or so heated isn't calculated.", "The remaining notes are on the crystal's structure and ground state.", "The gap in r²SCAN is typically 20 to 30% too narrow, by our tests."], "caution": "Some of these results are doubtful; see the notes after them.", "values": {"net_doping_per_cm3": [1e+18, 1e+19, 1e+20, 1e+21], "seebeck_coefficient_microvolt_per_K": {"300 K": [-440, -247, -88, -32], "600 K": [-532, -335, -154, -65], "900 K": [-593, -396, -210, -97]}, "seebeck_coefficient_with_scattering_by_density_of_states_microvolt_per_K": {"300 K": [-387, -198, -63, -7], "600 K": [-481, -286, -112, -16], "900 K": [-532, -336, -150, -27]}, "seebeck_coefficient_by_axis_microvolt_per_K": {"best conducting": {"300 K": [-445, -252, -91, -30], "600 K": [-536, -339, -156, -61], "900 K": [-594, -396, -209, -99]}, "second": {"300 K": [-445, -252, -91, -31], "600 K": [-536, -339, -156, -65], "900 K": [-594, -397, -210, -91]}, "third": {"300 K": [-428, -235, -76, -37], "600 K": [-519, -323, -149, -72], "900 K": [-589, -392, -212, -101]}}, "conductivity_over_relaxation_time_1e18_per_ohm_m_s": {"300 K": [0.066, 0.65, 6.1, 53], "600 K": [0.062, 0.61, 5.9, 53], "900 K": [0.059, 0.59, 5.7, 53]}, "conductivity_over_relaxation_time_by_axis_1e18_per_ohm_m_s": {"best conducting": {"300 K": [0.072, 0.72, 7.0, 60], "600 K": [0.07, 0.7, 6.9, 59], "900 K": [0.068, 0.68, 6.6, 59]}, "second": {"300 K": [0.071, 0.71, 6.9, 58], "600 K": [0.069, 0.69, 6.7, 59], "900 K": [0.067, 0.67, 6.5, 58]}, "third": {"300 K": [0.054, 0.53, 4.2, 42], "600 K": [0.046, 0.45, 4.0, 42], "900 K": [0.042, 0.42, 4.0, 41]}}, "fermi_level_above_the_conduction_band_bottom_eV": {"300 K": [-0.07, 0.0, 0.11, 0.45], "600 K": [-0.19, -0.07, 0.09, 0.44], "900 K": [-0.34, -0.16, 0.05, 0.42]}, "conductivity_mass_in_electron_masses": {"300 K": [0.43, 0.43, 0.46, 0.53], "600 K": [0.46, 0.46, 0.48, 0.53], "900 K": [0.48, 0.48, 0.49, 0.54]}, "seebeck_mass_in_electron_masses": {"300 K": [0.66, 0.66, 0.67, 1.1], "600 K": [0.67, 0.67, 0.69, 1.1], "900 K": [0.72, 0.72, 0.75, 1.2]}, "highest_power_factor_over_relaxation_time_1e10_W_per_m_K2_s": {"300 K": 5.5, "600 K": 23, "900 K": 49}, "doping_at_that_power_factor_per_cm3": {"300 K": 1e+21, "600 K": 1e+21, "900 K": 1e+21}, "seebeck_coefficient_at_that_power_factor_microvolt_per_K": {"300 K": -32, "600 K": -65, "900 K": -97}, "with_a_coefficient_of_at_least_100_microvolt_per_K": {"highest_power_factor_over_relaxation_time_1e10_W_per_m_K2_s": {"300 K": 5.2, "600 K": 15, "900 K": 46}, "doping_at_that_power_factor_per_cm3": {"300 K": 4e+19, "600 K": 3e+20, "900 K": 9e+20}, "seebeck_coefficient_at_that_power_factor_microvolt_per_K": {"300 K": -138, "600 K": -100, "900 K": -101}}, "gap_of_these_bands_eV": 3.6}, "structure": {"cell": {"a": 5.072, "b": 3.092, "c": 5.364, "beta": 90.24}, "sites": [["Ga", "1a", 0, 0, 0], ["Si", "1a", 0.4933, 0, 0.6675], ["Si", "1b", 0.5005, 0.5, 0.1738], ["Si", "1b", 0.9893, 0.5, 0.5014], ["C", "1a", 0.3956, 0, 0.0061], ["C", "1a", 0.8629, 0, 0.652], ["C", "1b", 0.3637, 0.5, 0.5009], ["N", "1b", 0.8582, 0.5, 0.1903]], "relaxed_in": "r²SCAN", "starting_structure": "a calculated one from the Alexandria database"}, "ground_state": {"method": "r²SCAN", "program": "dft", "energy_above_hull_meV_per_atom": 43, "magnetic_order": "none"}, "notes_on_the_results": {"notes": ["The bands are r²SCAN's, corrected by a fit to HSE06's own levels at 73 k-points. Near the edges the fit misses a point that is left out of it by about 1 meV, on average.", "The bands have a gap of 3.60 eV, against a gap of 3.03 eV in r²SCAN with spin–orbit coupling.", "Within 0.3 eV of their bottom, the conduction bands have minima at a point near k = (0.36, 0.5, −0.49) (2 valleys) and at a point near k = (0, 0.34, 0) (2 valleys, 0.26 eV higher). Here k is in the reciprocal axes of the conventional cell. Valleys with a barrier of under 15 meV between them count as one.", "The highest power factor is sought among the dopings of 10¹⁷ to 10²¹ per cm³ that give the coefficient the carriers' own sign, and leave the Fermi level within 0.5 eV of the gap. At 300, 600 and 900 K it is still rising at one of those limits. At 300, 600 and 900 K its coefficient is under 100 μV/K in size, so the carriers' own conduction of heat would leave a poor thermoelectric."]}, "run_times": {"this_property": ["r²SCAN+SOC single point with band energies, 4 runs (8 atoms, 108 k-points): from 9 s (bands at 25 k-points) to 19 s (bands at 213 k-points) on 16 vCPUs (AMD EPYC), summing to 54 s.", "r²SCAN+SOC single point with band energies (8 atoms, 108 k-points, bands at 8 k-points): 12 s on 4 vCPUs (AMD EPYC).", "Gaussian-process model of a hybrid's correction to the bands, 3 runs: 2 s each on 4 vCPUs (AMD EPYC), summing to 6 s.", "HSE06+SOC single point with band energies, 2 runs (8 atoms, 72 k-points, light settings): 31 s (bands at 20 k-points) and 40 s (bands at 28 k-points) on 16 vCPUs (AMD EPYC).", "BoltzTraP2, band interpolation and Boltzmann transport (8 atoms, 14 bands, 479 irreducible k-points): 14 s on 4 vCPUs (AMD EPYC).", "BoltzTraP2, band interpolation and search for valleys (8 atoms, 14 bands, 479 irreducible k-points): 8 s on 4 vCPUs (AMD EPYC).", "Together these used 36 vCPU-minutes."]}}